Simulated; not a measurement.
{"defect": "a vacancy of O", "place": "3.1 Å into the amorphous HfO₂ from interface 3, the second interface of SiO₂ with HfO₂", "stack": "HfO₂/SiO₂ on Si(001) (model 2)", "series": ["the O vacancy in a stack of HfO₂/SiO₂ on Si(001) (model 2), by its depth at interface 3, the second interface of SiO₂ with HfO₂"], "model": "The clean cell has 289 atoms and is 10.9 × 10.9 Å in the plane. It repeats 16 Å of Si, 6 Å of amorphous SiO₂, 11 Å of amorphous HfO₂ and 6 Å of amorphous SiO₂, with no vacuum. The cell is a periodic stack of 16 Å of Si(001), at its own r²SCAN lattice in the plane, and 11 Å of amorphous HfO₂, of about 9.3 g/cm³, with 6 Å of amorphous SiO₂ between them on each side. The channel's two faces have 24 Si–O and 4 Si–H bonds, and 2 Si–Si between their own atoms. The film has just enough oxygen to close every shell. The learned potentials NEP89 and PET-MAD melted the film and cooled it over about 160 ps, with restraints that kept the faces' chosen bonds, the layers and a small dipole, and kept it from crystallising. It was chosen from several such quenches for a clean gap and a weak field in the channel, in r²SCAN. r²SCAN made and undid 48 defects in it, to let it settle, and relaxed its atoms and its period. A real interface has many local structures, and this is only one model. The disorder of so small a cell leaves a built-in field of about 0.6 V/nm in the film, in HSE06, which shifts its levels with depth.", "method": "Plane-wave PAW DFT in our DFT code, with waves that fade out about a cutoff of 510 eV and end at 561, the one k-point (¼, ¼, ¼) and 0.01 eV of Gaussian smearing. The meta-GGA r²SCAN and the screened hybrid HSE06 each relaxed all the atoms, at a fixed lattice. The learned potential PET-MAD, which knows no charge, relaxed 58 starts near this site and proposed 5 forms. Rough neutral single points, and then the relaxed states' orbitals, suggested which charges could be stable with the Fermi level between about -1.6 and 2.6 eV on HSE06's scale below. No charge past ±4 was tried, nor past ±2 in a cell that differs from the clean one only by an O atom or an added H. r²SCAN relaxed the likeliest forms, and some that were built by rule, with the charge +2, +1, 0 or −1. In each charge that it held, it also relaxed any new form among the lowest two that another learned potential found from those forms and 32 or more distortions. That search had two rounds, whose starts and forms are counted together, repeats included. The second had more and other distortions, and handed up to twice as many forms to r²SCAN. HSE06 relaxed the lowest of them and further starts, with the charge +2, +1, 0 or −1. Each charge's lowest state was then solved again, in every functional, with a free spin and a search for lower electronic states. A charge counts only if it stays at the defect. Its periodic images are removed by this study's own solution of Komsa and Pasquarello's model, with a Gaussian charge and a fitted dipole between layers of calculated permittivity, lined up at the far atoms. As a check, HSE06 relaxed each state again in a cell of twice the area, without that search. A layer's band edges are calculated apart, in the same functional on a k-mesh, and lined up by the potential at its inner atoms. They are the bulk material's, and lack a thin layer's confinement, though a monolayer's are those of the lone sheet. A crystal's have r²SCAN's shift from spin–orbit coupling, which nothing else has, and a glass's lie in the tails of its bands. No energy has vibrations or temperature.", "known_errors": "Against 10 measured levels of dangling bonds at Si and SiC under SiO₂, HSE06 was 0.58 eV off on average (28% of the gap). That failed our check, as it did no better between like cases than predicting no change. On Si its +1/0 levels were on average 0.31 eV too low (28%), and its 0/−1 levels 0.13 eV too high (12%). On SiC those of a C adatom over a second-layer C, which may not be the measured centre, were 2.01 eV too high (62%). Against 46 measured levels of main-group defects in bulk crystals, placed in the middle of such stacks' channels, HSE06 gave a value for 43, and was 0.13 eV off on average (7% of the gap). That missed our marks, but beat predicting no change between like cases. Against 24 measured levels of transition metals placed likewise, HSE06 was 0.18 eV off on average (13% of the gap). That passed our check. Against 9 measured levels in insulators, which are less surely assigned, HSE06 gave a value for 7, and was 0.54 eV off on average (8% of the insulator's calculated gap), mostly too low. That missed our marks, but beat predicting no change between like cases. Against 36 measured valence offsets at insulators, HSE06 was 0.73 eV off on average (36% of their size), mostly too low. That missed our marks, but beat predicting no change between like cases. HSE06's isotropic hyperfine couplings were a median of 22% from 9 measured ones. That missed our marks, but beat predicting no change between like cases. This stack's HSE06 barrier for holes from Si into amorphous SiO₂, as a mean over its interfaces, is 0.63 eV (14%) under the median of 4 laboratories' measurements. This stack's HSE06 barrier for holes from amorphous HfO₂ into amorphous SiO₂, as a mean over its interfaces, is 0.32 eV (32%) under the median of 2 laboratories' measurements. This stack's HSE06 barrier for electrons from the valence edge of Si into amorphous SiO₂, as a mean over its interfaces, is 0.60 eV (14%) under the median of 2 laboratories' measurements. A 4×4 k-mesh moved r²SCAN's formation energies of seven defects by up to 0.03 eV (about 1%) in a stack on Si that is 12 Å wide, and a Si vacancy's by 0.18 eV (about 5%) in one of 11 Å. The search for forms had one round unless the method says two, and it can miss a lower one, above all in a glass. After one round, a harder search put some charge over 0.1 eV lower in r²SCAN in 18 of 70 random defects, by 0.55 eV on average (19% of those formation energies) and up to 1.3. After two, a third round did so in 8 of 50 others, by 0.47 eV on average (23% of those formation energies) and up to 1.0. A state with fewer than two unpaired electrons had our DFT code's light search for lower electronic states, and its standard one lowered none of 180 such states. In 139 defects, VASP's r²SCAN levels on the same structures differed by 0.02 eV on average (0.8% of the first layer's HSE06 gap).", "notes": ["In r²SCAN charge +2 lies 0.37 eV lower, by its relaxation alone, once the defect has moved to a site nearby, which isn't counted here.", "In charge +2 the atoms ended in different forms in HSE06 and r²SCAN, so part of their difference is one of structure.", "In HSE06's charge +2 the stack has rebonded well beyond the defect, and an atom over 5 Å away has moved by over 1 Å. Its energy and levels include that rearrangement.", "A cell of twice the area moves HSE06's energy of charge +1 by +0.29 eV, so the values aren't converged to better than that.", "In HSE06's charge +2 the atoms that have moved or rebonded reach nearly or right across the cell, so that form may need its own periodic images. ", "No vacancy was annealed. An ionic glass can close up around an ionised one, so charge +2 may reach lower forms, which would raise its levels. In two bulk cells of amorphous IGZO, anneals gained 0.5 to 0.9 eV, though much of that may have been the glass's own ageing.", "The defect may have further levels in its own layer's wider gap, since a charge whose orbital lies in the bands of Si can't be kept on it here."], "conventions": "Edges, levels and orbitals count from each functional's own valence edge of Si, where that layer comes nearest to the defect. A formation energy has the Fermi level there, and exchanges atoms with O₂ molecules. Atoms keep their numbers in the clean stack. The near atoms' places count from the defect's centre, with z across the layers. Each is at its periodic image nearest that, so a bond may cross the cell's edge. An IAO charge is an atom's charge in our DFT code's intrinsic atomic orbitals. A distortion includes any shift of whole layers against each other, which so small a cell can exaggerate.", "band_edges_eV": {"r²SCAN": {"Si": {"valence": 0.0, "conduction": 0.76}, "amorphous HfO₂": {"valence": -2.47, "conduction": 1.97}, "amorphous SiO₂": {"valence": -3.01, "conduction": 3.35}}, "G₀W₀ from HSE06, in the bulk crystal, on HSE06's scale, with no like correction to the defect's levels": {"known_error": "G₀W₀'s edges aren't shown to be better than the hybrids'. It has no vertex terms or vibrations, its gap of Si is 1.41 eV, or 26% over the 1.12 measured at room temperature, and a start from r²SCAN made seven crystals' gaps 6 to 15% narrower.", "Si": {"valence": -0.55, "conduction": 0.86}}}, "lowest held charges as the Fermi level rises through the gap of Si": {"r²SCAN": ["+2", "+1"]}, "charge_transition_levels": [{"charges": "+2/+1", "against Si": {"in the gap": ["HSE06", "HISS", "r²SCAN"], "over the conduction edge": ["TASK"]}}, {"charges": "+1/0", "eV": {"r²SCAN": 0.88}, "against Si": {"in the gap": ["HSE06", "HISS", "TASK"], "over the conduction edge": ["r²SCAN"]}}], "U = E(q+1) + E(q−1) − 2E(q), in eV, by q": {"+1": {"r²SCAN": 0.3}}, "charge_states": [{"charge": "+2", "formation_energy_eV": {"r²SCAN": 4.7}, "higher_forms_without_the_electronic_search": {"r²SCAN": [{"eV_higher": 0.04, "net_spin_moment_mu_B": 0, "new_bonds_angstrom": {"Hf134–O166": 2.53, "O139–Hf198": 2.41, "O149–Hf150": 2.17, "Hf161–O186": 2.41, "O169–Hf228": 2.43, "O173–Hf231": 2.67, "O177–Hf280": 2.15, "Hf188–O234": 2.06, "O208–Hf267": 2.41, "Hf228–O240": 2.14, "Hf228–O289": 2.82, "O242–Hf250": 2.37, "Hf252–O285": 2.5, "O263–Hf280": 2.22}, "broken_bonds_angstrom": {"Hf125–O174": 2.88, "O169–Hf194": 3.42, "Hf172–O207": 3.01, "O186–Hf237": 3.01, "Hf188–O219": 3.14, "Hf190–O242": 3.42, "O191–Hf228": 3.43, "Hf198–O205": 3.93, "O207–Hf267": 2.89, "O211–Hf268": 3.25, "O240–Hf280": 3.37}}]}}, {"charge": "+1", "formation_energy_eV": {"r²SCAN": 5.28}, "higher_forms_without_the_electronic_search": {"r²SCAN": [{"eV_higher": 0.68, "net_spin_moment_mu_B": 1, "new_bonds_angstrom": {"Hf161–O186": 2.51, "O173–Hf231": 2.75}, "broken_bonds_angstrom": {"Hf172–O207": 2.94}}]}}, {"charge": "0", "formation_energy_eV": {"r²SCAN": 6.15}, "higher_forms_without_the_electronic_search": {"r²SCAN": [{"eV_higher": 0.08, "net_spin_moment_mu_B": 0, "new_bonds_angstrom": {"O139–Hf198": 2.37, "Hf161–O186": 2.53, "O171–Hf250": 2.55, "Hf183–O236": 2.4}, "broken_bonds_angstrom": {"Hf172–O207": 2.99, "Hf198–O205": 4.18, "O248–Hf252": 2.93}}]}}], "charges_tried_and_not_held": {"r²SCAN": {"−1": "an electron lay in the stack's own empty states, wholly or in part"}}, "agreement_of_the_functionals": {"formation_energies_of_one_sign": "3 of 3"}, "run_times": ["r²SCAN relaxation in our DFT code (289 atoms): 183 s on 16 vCPUs (AMD EPYC).", "search of the defect's forms with the learned potential PET-MAD, 2 runs (288 atoms): 317 to 618 s each on 16 vCPUs (AMD EPYC).", "r²SCAN single point with a search for lower states in our DFT code (289 atoms): 187 s on 32 vCPUs (AMD EPYC).", "r²SCAN rough single points on the proposed forms in our DFT code, 2 runs (288 atoms): 146 to 244 s each on 16 vCPUs (AMD EPYC 9755).", "r²SCAN relaxation in our DFT code, 14 runs (288 to 289 atoms): 16 to 49 s each on one H100.", "relaxations with a learned potential, and not DFT, 6 runs (288 atoms): 8 to 16 s each on one shared H100.", "r²SCAN single point with a search for lower states in our DFT code, 3 runs (288 atoms): 20 to 32 s each on one H100.", "HSE06 relaxation in our DFT code (289 atoms): 627 s on 32 vCPUs (AMD EPYC).", "HSE06 single point with a search for lower states in our DFT code (289 atoms): 73 s on one H200.", "HSE06 relaxation in our DFT code, 9 runs (288 to 577 atoms): 30 to 202 s each on one H100.", "HSE06 single point with a search for lower states in our DFT code, 3 runs (288 atoms): 72 to 78 s each on one H100.", "HISS single point with a search for lower states in our DFT code, 3 runs (288 atoms): 86 to 101 s each on one H100.", "HISS single point with a search for lower states in our DFT code (289 atoms): 122 s on one H200.", "TASK single point with a search for lower states in our DFT code, 3 runs (288 atoms): 20 to 34 s each on one H100.", "TASK single point with a search for lower states in our DFT code (289 atoms): 224 s on 32 vCPUs (AMD EPYC).", "HSE06 relaxation in our DFT code (578 atoms): 91 s on one H200."]}